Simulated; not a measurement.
{"formula": "TbV4Fe8", "space_group": "I4/mmm", "property": "magnetic ground state among collinear orders", "method": {"name": "r²SCAN", "program": "our DFT code", "known_error": "On metals of V to Ni other than oxides and halides in our tests, it told rightly whether a magnet has a net moment or is an antiferromagnet in 82 of 96, made strong magnets' net moments 14% too large on average, and gave moments to 13 of 22 that have no magnetic order. Its competing phases and elements may have used one too. Put on one zero, their energies agreed within 0.13 meV per atom in nine of ten, but about one magnetic run in fifty ended in another state."}, "notes": ["The moments are spins alone, and a site's is that within a sphere whose radius is about 0.4 of its atom's shortest bond.", "A label such as Fe1 counts that element's sites, in the structure's order.", "The polarisation is averaged over about 0.1 eV.", "Moments that are too large can reverse the polarisation's sign, as they do in iron.", "Tb is calculated as trivalent, with its 4f electrons held in the core, so their moment and levels are left out. Its PAW file is pslibrary's, regenerated with an added f projector that was set by agreement with VASP.", "r²SCAN puts the magnetic metals Cr, Fe and Co too low in energy beside many of their compounds, so one that has been made can seem unstable, most of all where that element is among its competing phases.", "In our tests r²SCAN made most magnetic metals' net moments too large, a few by over half. A weak moment can be several times too large, and even a large one may not be real."], "caution": "Some of these results are doubtful; see the notes after them.", "values": {"magnetic_order_without_4f_moments": "ferrimagnetic", "kind_of_order_is_decided_in_this_method": true, "net_moment_without_4f_moments_μB_per_formula_unit": 11.06, "magnetisation_without_4f_moments_T": 0.73, "site_moments_without_4f_moments_μB": {"Tb": -0.29, "V": -1.38, "Fe1": 2.32, "Fe2": 2.57}, "spin_polarisation_at_fermi_level_percent_without_4f_moments": 48, "list_of_orders": [{"order": "the ground state's order (spins opposed in none of the Fe1–Fe1 pairs at 2.37 Å, none of the V–V pairs at 2.45 Å, none of the Fe1–Fe2 pairs at 2.47 Å, all of the Fe2–V pairs at 2.63 Å and all of the Fe1–V pairs at 2.63 Å)", "energy_meV_per_magnetic_atom": 0}, {"order": "spins opposed in none of the Fe1–Fe1 pairs at 2.37 Å, none of the V–V pairs at 2.45 Å, half of the Fe1–Fe2 pairs at 2.47 Å, all of the Fe2–V pairs at 2.63 Å and all of the Fe1–V pairs at 2.63 Å (1.2 μB on only half of the V)", "energy_meV_per_magnetic_atom": 128}, {"order": "spins opposed in none of the Fe1–Fe1 pairs at 2.37 Å, none of the V–V pairs at 2.45 Å, half of the Fe1–Fe2 pairs at 2.47 Å, 2/3 of the Fe2–V pairs at 2.63 Å and all of the Fe1–V pairs at 2.63 Å (0.2 to 1.2 μB on only 3/4 of the V)", "energy_meV_per_magnetic_atom": 128}, {"order": "spins opposed in all of the Fe1–Fe1 pairs at 2.37 Å, none of the V–V pairs at 2.45 Å, half of the Fe1–Fe2 pairs at 2.47 Å, all of the Fe2–V pairs at 2.63 Å and half of the Fe1–V pairs at 2.63 Å (0.7 μB on V)", "energy_meV_per_magnetic_atom": 198}]}, "structure": {"cell": {"a": 8.618, "c": 4.745}, "sites": [["Tb", "2a", 0, 0, 0], ["V", "8i", 0.3581, 0, 0], ["Fe", "8f", 0.25, 0.25, 0.25], ["Fe", "8j", 0.2727, 0.5, 0]], "relaxed_in": "r²SCAN", "starting_structure": "a calculated one from the Materials Project"}, "ground_state": {"method": "r²SCAN", "program": "our DFT code", "energy_above_hull_meV_per_atom": 76}, "notes_on_the_results": {"notes": ["By their coarse meshes of k-points, the list's energies can be several meV off.", "Spins are parallel out to 2.47 Å, and opposed in all of the Fe2–V pairs at 2.63 Å and in all of the Fe1–V pairs at 2.63 Å.", "This is the lowest state found from 54 collinear starts. The list's distances and energies, per V or Fe atom, are from rougher runs with fewer k-points, on the structure relaxed from parallel spins. Some spins of a parallel start turned over by themselves, so there is no relaxed parallel state to compare with. The list leaves out further states, from +128 up."]}}